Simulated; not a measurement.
{"molecule": "CrS2", "what": "How chromium disulfide ionises, takes up an electron and breaks into ions, in the gas", "formula": "CrS2", "about": "Each species is calculated as one molecule in vacuum, in its lowest form found. Molecules are chosen to fill series, and some have never been made.", "series": ["The ions of MS2, in the gas", "The ions of CrSₙ, in the gas", "Ions by the loss of S from MS2, in the gas", "Ions by the loss of S from CrSₙ, in the gas"], "method": {"program": "PySCF 2.15.1, with density fitting. Our own code converges most of its orbitals, by direct minimisation, moves the atoms, and does some of its sums in a faster order.", "structures": "Relaxed in ωB97X-D3(BJ) and def2-TZVP (def2-SVP on C and H past 12 atoms), with core potentials beyond Kr, and with diffuse s and p functions for an anion. Differences of its forces gave the harmonic vibrations. Hirshfeld's charges and spins rest on spherical, spin-restricted Hartree–Fock atoms in their ground configurations, with fractional fillings.", "search": "A neutral's shapes, conformers and spins were searched with the learned potential OrbMol-v2, and then with DFT. Each ion was relaxed in its likely spins, first in def2-SVP, from the neutral's structure, from forms that the potential proposed and, with up to 8 atoms, from stretched and bent ones. It's the lowest form that any start reached, even if its bonds changed. Other isomers weren't searched for, and may lie lower.", "energies": "Differences of single points on those structures, with all electrons and scalar relativity (X2C), in x2c-TZVPPall with diffuse s, p and d functions (on H, x2c-TZVPall with a diffuse s). Each electronic state is the lowest found in ωB97X-D3(BJ), and the other methods start from it. Open shells are unrestricted, and so is a singlet where that was found to lower it. The main method is ωB97M-V, whose VV10 term is added after convergence, and B2GP-PLYP is a double hybrid. Each species has the spin that is lowest in ωB97M-V, unless all three other functionals put another lower. PBE0, and r²SCAN more so, tend to spread a hole or an extra electron too widely, which makes such ions too stable. An anion counts only if it holds its electron, in ωB97M-V and at its own structure, since the energy of one that doesn't depends on the basis.", "CCSD(T)": "On BHandHLYP's determinant of the same state, in x2c-QZVPPall with diffuse s to f functions (on H, x2c-TZVPPall with diffuse s and p). The empty orbitals are cut to the natural ones with fillings over about 10⁻⁴, and MP2 adds the rest. The valence is correlated, with the outer core of groups 1 to 12 and the filled d shell of groups 13 and 14. It isn't extrapolated to a complete basis.", "shared_terms": "Every method's value includes the same spin–orbit shift, from two-component X2C with Boettger's screening, in a split-valence basis, with 30% exact and 70% non-collinear Slater exchange, whose spin part is scaled where a transition metal's spin would otherwise change. In tests that scaling itself lowered a state by up to 0.14 eV (2% of an ionisation energy), and which states had it isn't recorded. The shift can also miss much of a degenerate level's lowering, which matters most in small radicals of heavy metals. Adiabatic values and thresholds are for 0 K, with the same unscaled zero-point energies. Vertical ones have none. An affinity is positive where the anion lies below the neutral."}, "checks_against_measurements": ["On 24 measured vertical ionisation energies of transition metals' compounds (d⁰ and d¹⁰ halides and oxides, metallocenes and two carbonyls), ωB97M-V is off by a mean of 0.22 eV (2.3%), which passes the limit of 5% that was set beforehand, as do its trends. It had no case like this one, so this counts as unchecked.", "On 23 measured adiabatic ionisation energies of transition metals' compounds (small oxides, carbonyls, Cp compounds and three monofluorides), ωB97M-V is off by a mean of 0.22 eV (2.9%), which passes the limit of 5% that was set beforehand, as do its trends. It had no case like this one, so this counts as unchecked.", "On 36 measured adiabatic electron affinities of transition metals' compounds (mostly oxides and carbonyls, with only two halides), ωB97M-V is off by a mean of 0.20 eV (9.8%), which passes the limit of 12% that was set beforehand, as do its trends. It had no case like this one, so this counts as unchecked.", "On 14 measured vertical detachment energies (two thirds of them of metal halides' closed-shell anions), ωB97M-V is off by a mean of 0.13 eV (2.7%), but that is too few to judge. It gave no value for 1 more. Its mean signed error is -2.0%, and its largest is 0.22 eV. Its differences between related molecules are 17% off, and 5 of the 5 that are clearly not zero have the right sign. The other methods' mean errors are PBE0-D3(BJ) 11.1% on 14, r²SCAN-D4 15.0% on 14, B2GP-PLYP-D3(BJ) 5.4% on 14, CCSD(T) 1.2% on 14.", "On 16 measured thresholds of dissociative ionisation (of halomethanes, three hydrides and three carbonyls), ωB97M-V is off by a mean of 0.25 eV (2.1%), which passes the limit of 3% that was set beforehand, as do its trends. It had no case like this one, so this counts as unchecked.", "Vertical affinities and the other thresholds have no check of their own."], "check_of_the_search": "120 of these molecules, of up to 25 atoms, were drawn at random and calculated again from other starts, with twice the search. Of 63 main-group ones, 59 kept their ionisation energies and adiabatic affinity within 0.05 eV (about 0.5% of an ionisation energy), and in 1 a value changed by over 0.2 eV or only one search found the ion. Of 57 with a transition metal, 54 kept their ionisation energies and adiabatic affinity within 0.05 eV (about 0.5% of an ionisation energy), and in none a value changed by over 0.2 eV or only one search found the ion.", "check_in_a_second_code": "Psi4 1.11 repeated ωB97M-V's single points for 56 small molecules drawn at random, from its own first guess and with no search for the electronic state. Of 99 adiabatic ionisation energies and affinities, 88 agree within 0.02 eV (about 0.2% of an ionisation energy, or 1% of an affinity), and 9 differ by over 0.1 eV. In 8 of those Psi4's total energies are the higher, as they would be if it stopped in a higher state. The median difference is 0.3 meV. ", "doubts": ["Some of these results are doubtful; see the notes after them."], "ionisation": {"vertical_ionisation_energy": {"eV": {"ωB97M-V": 8.69, "PBE0-D3(BJ)": 8.75, "r²SCAN-D4": 8.81, "B2GP-PLYP-D3(BJ)": 8.41, "CCSD(T)": 8.65}, "agreement": "They agree on its sign, and span 0.40 eV (5% of ωB97M-V's).", "of_which_eV": {"spin–orbit": 0.0}}, "adiabatic_ionisation_energy": {"the_ion_is": "rearranged", "eV": {"ωB97M-V": 6.37, "PBE0-D3(BJ)": 6.56, "r²SCAN-D4": 7.19, "B2GP-PLYP-D3(BJ)": 6.11, "CCSD(T)": 6.91}, "agreement": "They agree on its sign, and span 1.08 eV (17% of ωB97M-V's).", "of_which_eV": {"zero-point": 0.03, "spin–orbit": 0.0}}, "the_ion's_relaxation_from_the_neutral's_structure_in_ωB97M-V_eV": -2.36, "the_orbital_that_is_emptied_in_ωB97M-V": {"percent_on": {"S 3p": 84, "Cr 3d": 10, "beyond the free atoms' filled and partly filled shells": 4}, "rms_radius_Å": 2.0, "without_that_electron_it_is_a": "doublet"}, "notes": ["CrS2⁺ has 1 new S–S contact at a bonding distance (1.95 Å).", "A spectrum is unlikely to show the adiabatic value, since that form is so unlike the neutral, and a barrier may lie between them.", "In the search's def2-SVP, the lowest form with the neutral's bonds is a doublet 2.3 eV higher, which may not be a minimum."]}, "attachment": {"vertical_electron_affinity": {"eV": {"ωB97M-V": 3.12, "PBE0-D3(BJ)": 3.01, "r²SCAN-D4": 2.9, "B2GP-PLYP-D3(BJ)": 3.79, "CCSD(T)": 3.23}, "agreement": "They agree on its sign, and span 0.89 eV (29% of ωB97M-V's).", "of_which_eV": {"spin–orbit": 0.0}}, "adiabatic_electron_affinity": {"eV": {"ωB97M-V": 3.38, "PBE0-D3(BJ)": 3.3, "r²SCAN-D4": 3.1, "B2GP-PLYP-D3(BJ)": 4.05, "CCSD(T)": 3.44}, "agreement": "They agree on its sign, and span 0.95 eV (28% of ωB97M-V's).", "of_which_eV": {"zero-point": -0.01, "spin–orbit": 0.0}}, "anion's_vertical_detachment_energy": {"eV": {"ωB97M-V": 3.67, "PBE0-D3(BJ)": 3.67, "r²SCAN-D4": 3.68, "B2GP-PLYP-D3(BJ)": 4.12, "CCSD(T)": 3.93}, "agreement": "They agree on its sign, and span 0.45 eV (12% of ωB97M-V's).", "of_which_eV": {"spin–orbit": -0.01}}, "the_ion's_relaxation_from_the_neutral's_structure_in_ωB97M-V_eV": -0.27, "the_extra_electron's_orbital_in_the_relaxed_anion_in_ωB97M-V": {"percent_on": {"S 3p": 92, "beyond the free atoms' filled and partly filled shells": 5}, "rms_radius_Å": 2.3, "without_that_electron_it_is_a": "triplet"}}, "breaking": {"a_threshold_is": "The least energy that an electron has to bring, for two parts at rest in their lowest forms. An ion can appear later than that, since no barrier or rate of breaking is calculated, and attachment happens only at the molecule's resonances, which aren't calculated either. A negative threshold means that the step gives out energy. To break a bond into neutrals or an ion pair, an electron usually has to excite the molecule first, which can take several eV more than the energy given. Only the breaks that are listed were calculated, and another, such as one within a ligand or the loss of H2 or HX, may need less.", "breaks": [{"parts": [{"species": "CrS", "name": "chromium monosulfide", "spins": {"CrS": "quintet", "CrS⁺": "quartet", "CrS⁻": "sextet"}, "in_ωB97M-V_eV": {"adiabatic ionisation energy": 7.65, "adiabatic electron affinity": 1.66}}, {"species": "S", "name": "sulfur atom", "spins": {"S": "triplet", "S⁺": "quartet", "S⁻": "doublet"}, "in_ωB97M-V_eV": {"adiabatic ionisation energy": 10.38, "adiabatic electron affinity": 2.13}}], "thresholds": [{"bond dissociation energy at 0 K": "CrS2 → CrS + S", "eV": {"ωB97M-V": 3.06, "PBE0-D3(BJ)": 3.21, "r²SCAN-D4": 3.76, "B2GP-PLYP-D3(BJ)": 2.71, "CCSD(T)": 3.37}, "agreement": "They agree on its sign, and span 1.05 eV (34% of ωB97M-V's).", "of_which_eV": {"zero-point": -0.03, "spin–orbit": -0.02}}, {"dissociative ionisation": "e⁻ + CrS2 → CrS⁺ + S + 2 e⁻", "eV": {"ωB97M-V": 10.71, "PBE0-D3(BJ)": 10.92, "r²SCAN-D4": 11.49, "B2GP-PLYP-D3(BJ)": 10.31, "CCSD(T)": 10.97}, "agreement": "They agree on its sign, and span 1.18 eV (11% of ωB97M-V's).", "of_which_eV": {"zero-point": -0.02, "spin–orbit": 0.0}, "dissociation_energy_of_CrS2⁺_into_these_in_ωB97M-V_eV": 4.34}, {"dissociative ionisation": "e⁻ + CrS2 → CrS + S⁺ + 2 e⁻", "eV": {"ωB97M-V": 13.44, "PBE0-D3(BJ)": 13.61, "r²SCAN-D4": 14.13, "B2GP-PLYP-D3(BJ)": 12.98, "CCSD(T)": 13.62}, "agreement": "They agree on its sign, and span 1.15 eV (9% of ωB97M-V's).", "of_which_eV": {"zero-point": -0.03, "spin–orbit": -0.01}, "dissociation_energy_of_CrS2⁺_into_these_in_ωB97M-V_eV": 7.07}, {"dissociative attachment": "e⁻ + CrS2 → CrS⁻ + S", "eV": {"ωB97M-V": 1.4, "PBE0-D3(BJ)": 1.55, "r²SCAN-D4": 2.03, "B2GP-PLYP-D3(BJ)": 1.07, "CCSD(T)": 1.66}, "agreement": "They agree on its sign, and span 0.96 eV (69% of ωB97M-V's).", "of_which_eV": {"zero-point": -0.02, "spin–orbit": 0.0}, "dissociation_energy_of_CrS2⁻_into_these_in_ωB97M-V_eV": 4.77}, {"dissociative attachment": "e⁻ + CrS2 → CrS + S⁻", "eV": {"ωB97M-V": 0.93, "PBE0-D3(BJ)": 1.14, "r²SCAN-D4": 1.63, "B2GP-PLYP-D3(BJ)": 0.71, "CCSD(T)": 1.34}, "agreement": "They agree on its sign, and span 0.92 eV (99% of ωB97M-V's).", "of_which_eV": {"zero-point": -0.03, "spin–orbit": -0.04}, "dissociation_energy_of_CrS2⁻_into_these_in_ωB97M-V_eV": 4.3}, {"ion pair": "e⁻ + CrS2 → CrS⁺ + S⁻ + e⁻", "eV": {"ωB97M-V": 8.58, "PBE0-D3(BJ)": 8.85, "r²SCAN-D4": 9.36, "B2GP-PLYP-D3(BJ)": 8.3, "CCSD(T)": 8.94}, "agreement": "They agree on its sign, and span 1.06 eV (12% of ωB97M-V's).", "of_which_eV": {"zero-point": -0.02, "spin–orbit": -0.02}}]}], "notes": ["In ωB97M-V the lowest dissociative ionisation here is e⁻ + CrS2 → CrS⁺ + S + 2 e⁻, at 10.71 eV. It's the lowest in the other methods too.", "In ωB97M-V the lowest dissociative attachment here is e⁻ + CrS2 → CrS + S⁻, at 0.93 eV. It's the lowest in the other methods too."]}, "structures": [{"species": "CrS2", "spin": "triplet", "⟨S²⟩_in_ωB97M-V": 2.83, "spins_relaxed": ["singlet", "triplet"], "starts_relaxed": {"by the learned potential": 18, "by DFT": 10}, "in_ωB97X-D3(BJ)": {"parts": [{"part": "Cr", "count": 1, "Hirshfeld_charge_e": 0.5, "Hirshfeld_spin": 3.23}, {"part": "S", "count": 2, "distances_Å": {"Cr–S": 2.052}, "Hirshfeld_charge_e": -0.25, "Hirshfeld_spin": -0.61}], "angles_degrees": {"S–Cr–S": [121]}, "zero_point_energy_eV": 0.049, "harmonic_wavenumbers_cm⁻¹": "104 294 396", "atoms_Å": "Cr 0.000 0.000 0.000; S -0.379 -2.011 0.153; S 1.620 0.858 0.923"}}, {"species": "CrS2⁺", "spin": "quartet", "⟨S²⟩_in_ωB97M-V": 4.84, "spins_relaxed": ["doublet", "quartet"], "starts_relaxed": {"by the learned potential": 22, "by DFT": 13}, "in_ωB97X-D3(BJ)": {"parts": [{"part": "Cr", "count": 1, "Hirshfeld_charge_e": 0.8, "Hirshfeld_spin": 4.09}, {"part": "S", "count": 2, "distances_Å": {"Cr–S": 2.277}, "Hirshfeld_charge_e": 0.1, "Hirshfeld_spin": -0.55}], "angles_degrees": {"S–Cr–S": [51]}, "zero_point_energy_eV": 0.083, "harmonic_wavenumbers_cm⁻¹": "314 350 678", "atoms_Å": "Cr 0.000 0.000 0.000; S 0.782 -1.976 0.818; S 1.869 -0.410 1.234"}}, {"species": "CrS2⁻", "spin": "quartet", "⟨S²⟩_in_ωB97M-V": 4.07, "spins_relaxed": ["doublet", "quartet"], "starts_relaxed": {"by the learned potential": 36, "by DFT": 9}, "in_ωB97X-D3(BJ)": {"parts": [{"part": "Cr", "count": 1, "Hirshfeld_charge_e": 0.23, "Hirshfeld_spin": 3.55}, {"part": "S", "count": 2, "distances_Å": {"Cr–S": 2.096}, "Hirshfeld_charge_e": -0.61, "Hirshfeld_spin": -0.27}], "angles_degrees": {"S–Cr–S": [171]}, "zero_point_energy_eV": 0.064, "harmonic_wavenumbers_cm⁻¹": "13 420 591", "atoms_Å": "Cr 0.000 0.000 0.000; S -1.192 -1.675 -0.408; S 1.379 1.466 0.584"}}], "notes_on_the_results": {"doubts": ["ωB97M-V is 0.54 eV from CCSD(T) for the adiabatic ionisation energy (and over 0.35 eV for 2 thresholds), so the main value is unsure.", "CCSD(T) is unsure, since its triples move it by 0.71 eV for e⁻ + CrS2 → CrS + S⁺ + 2 e⁻ (and over 0.6 eV for 2 more thresholds).", "The double hybrid lies 0.67 eV outside the other functionals' range for the adiabatic electron affinity (and over 0.6 eV for the vertical electron affinity). Either side may be wrong, as where one determinant describes a species badly.", "In ωB97M-V, CrS2 is a mixture of spins (⟨S²⟩ is 2.83, against 2.00 for a pure triplet), and no energy is corrected for that.", "In B2GP-PLYP-D3(BJ), CrS2 slid away from the electronic state that it started in.", "In ωB97M-V, CrS2⁺ is a mixture of spins (⟨S²⟩ is 4.84, against 3.75 for a pure quartet), and no energy is corrected for that.", "In ωB97M-V, CrS2⁻ is a mixture of spins (⟨S²⟩ is 4.07, against 3.75 for a pure quartet), and no energy is corrected for that.", "In ωB97M-V, CrS is a mixture of spins (⟨S²⟩ is 6.56, against 6.00 for a pure quintet), and no energy is corrected for that.", "In ωB97M-V, CrS⁺ is a mixture of spins (⟨S²⟩ is 4.89, against 3.75 for a pure quartet), and no energy is corrected for that.", "In ωB97M-V, CrS2⁺ at the neutral's structure is a mixture of spins (⟨S²⟩ is 2.57, against 0.75 for a pure doublet), and no energy is corrected for that.", "In the reference determinant of CCSD(T), CrS2⁻ at the neutral's structure is a mixture of spins (⟨S²⟩ is 4.11, against 3.75 for a pure quartet), which makes CCSD(T) and B2GP-PLYP-D3(BJ) less sure.", "In ωB97M-V, CrS2 at the anion's structure is a mixture of spins (⟨S²⟩ is 3.57, against 2.00 for a pure triplet), and no energy is corrected for that."]}, "run_times": ["search over shapes, conformers and spins, with the learned potential OrbMol-v2, 2 runs (2 to 3 atoms): 11 to 14 s each on 4 vCPUs (AMD EPYC).", "ωB97X-D3(BJ) relaxations of a neutral species, with its vibrations, and its single points in four functionals and with spin–orbit coupling, and its ions at that structure, its Hartree–Fock orbitals and its dipole in small fields, in PySCF, 3 runs (1 to 3 atoms): 23 to 892 s each on 4 vCPUs (AMD EPYC).", "CCSD(T) in a quadruple-zeta basis, in PySCF, 3 runs (3 atoms): 162 to 801 s each on 8 vCPUs (AMD EPYC).", "search over the ions' shapes, conformers and spins, with the learned potential OrbMol-v2 (3 atoms): 17 s on 4 vCPUs (AMD EPYC).", "ωB97X-D3(BJ) relaxations of a cation, with its vibrations, and its single points in four functionals and with spin–orbit coupling, in PySCF, 3 runs (1 to 3 atoms): 10 to 363 s each on 4 vCPUs (AMD EPYC).", "ωB97X-D3(BJ) relaxations of an anion, with its vibrations, and its single points in four functionals and with spin–orbit coupling, in PySCF, 3 runs (1 to 3 atoms): 16 to 428 s each on 4 vCPUs (AMD EPYC).", "CCSD(T) in a quadruple-zeta basis, in PySCF, 6 runs (1 to 2 atoms): 6 to 234 s each on 4 vCPUs (AMD EPYC)."]}